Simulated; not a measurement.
{"formula": "TiRuF6", "space_group": "R-3", "property": "band gap", "method": {"name": "HSE06, without phonons or spin–orbit coupling, but for the values that name the coupling", "program": "dft", "known_error": "In our tests on 13 compounds of Ru, Rh or Os without moments, to which it gave under 2.3 eV, HSE06's gap was always wider than the measured one, by 0.35 eV on average."}, "notes": ["HSE06's band edges were sought on its k-mesh, at points where the ground state's bands lie at or near their edges, and where its own levels pointed to a narrower gap. So a place that symmetry doesn't fix is usually taken from those bands, and is only rough.", "The change that spin–orbit coupling makes to the gap is from HSE06 made self-consistent with it.", "Coordinates of k are in the reciprocal axes of the conventional cell."], "values": {"band_gap_eV": 1.96, "gap_type": "indirect", "valence_top_at": "zone-boundary point k = (0, 0, 1.5)", "conduction_bottom_at": "near k = (0.01, 0.26, 0.51)", "least_direct_gap_eV": 2.07, "least_direct_gap_at": "near k = (0, 0.33, 0.67)", "band_gap_with_spin_orbit_eV": 1.8, "least_direct_gap_with_spin_orbit_eV": 1.97}, "structure": {"cell": {"a": 5.123, "c": 13.739}, "sites": [["Ti", "3a", 0, 0, 0], ["Ru", "3b", 0, 0, 0.5], ["F", "18f", 0.0148, 0.3863, 0.7462]], "relaxed_in": "r²SCAN+U (U = 1.4 eV on Ti)", "starting_structure": "a calculated one from the Alexandria database"}, "ground_state": {"method": "r²SCAN+U", "program": "dft", "energy_above_hull_meV_per_atom": 69, "band_gap_eV": 0.94, "magnetic_order": "none"}, "run_times": {"this_property": ["HSE06 single point with band energies, 2 runs (8 atoms, 196 k-points): 22 s (bands at 5 k-points) and 24 s (bands at 4 k-points) on 16 vCPUs (AMD EPYC).", "r²SCAN single point, 2 runs (8 atoms): 5 s (98 k-points) and 9 s (432 k-points) on 4 vCPUs.", "r²SCAN single point with band energies (8 atoms, 6×6×6 k-mesh, bands at 248 k-points): 5 s on 16 vCPUs (AMD EPYC).", "r²SCAN single point with band energies (8 atoms, 6×6×6 k-mesh, bands at 48 k-points): 9 s on 4 vCPUs (AMD EPYC).", "r²SCAN+SOC single point with band energies (8 atoms, 5×5×5 k-mesh, with a search for the band edges over many further k-points): 6 s on 16 vCPUs (AMD EPYC).", "HSE06+SOC single point with band energies (8 atoms, 196 k-points, bands at 3 k-points): 2.9 min on 16 vCPUs (AMD EPYC).", "Together these used 63 vCPU-minutes.", "Of these, the runs added for a hybrid functional (methods run: HSE06) used 5.9 vCPU-minutes.", "Of these, the runs added for HSE06 with spin–orbit coupling (methods run: r²SCAN, HSE06, r²SCAN+SOC, HSE06+SOC) used 57 vCPU-minutes.", "A calculation may also rest on runs that weren't added for it."]}}